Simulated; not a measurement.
{"formula": "Ag2V4O11", "space_group": "C2/m", "property": "quasiparticle band gap", "method": {"name": "G₀W₀ from r²SCAN with the DFT code's correction for the incomplete basis, without phonons or spin–orbit coupling, but for the values that name the coupling", "program": "The DFT code, with the basis correction from", "known_error": "In our tests on 28 compounds of Ti, V or Cr, G₀W₀ from r²SCAN with the basis correction and the self-energy's diagonal alone missed 9 measured band gaps by 0.3 eV on average (by 6% in the median) and by 0.9 at worst, and was too wide in 7 and too narrow in 2. It lay from 0.27 eV below to 2.61 eV above the 19 measured optical gaps, which excitons can lower, and differed from them by 32% in the median. Spin–orbit coupling was included in 24 of those tests."}, "notes": ["For the gap with spin–orbit coupling, each band edge is moved as the coupling moves it in r²SCAN.", "Excitons absorb light below this gap: by some tens of meV in a covalent semiconductor, by up to several tenths of an eV in an oxide, and by 1 to 4 eV where molecular ions or separate groups, such as NO₂⁻ or VO₄³⁻, hold them.", "Coordinates of k are in the reciprocal axes of the conventional cell."], "caution": "Some of these results are doubtful; see the notes after them.", "values": {"band_gap_eV": 1.89, "gap_type": "indirect", "valence_top_at": "near k = (0.97, 0.28, −0.08)", "conduction_bottom_at": "zone-boundary point k = (1, 0, 0)", "least_direct_gap_eV": 2.11, "least_direct_gap_at": "zone-boundary point k = (1, 0, 0)", "numerical_error_eV": 0.25, "quasiparticle_weight_at_valence_top": 0.7, "quasiparticle_weight_at_conduction_bottom": 0.7, "gap_between_the_same_states_in_r²SCAN_eV": 0.86, "gap_between_the_same_states_with_bare_exchange_eV": 12.6, "band_gap_with_spin_orbit_eV": 1.86, "least_direct_gap_with_spin_orbit_eV": 2.08}, "measured": ["Measured on V4Ag2O11 (C2/m): band gap 2.0 eV (nanostructure, diffuse reflectance).", "Measured on V4Ag2O11 (C2/m): band gap 2.1 eV (nanostructure, UV-vis absorption)."], "structure": {"cell": {"a": 15.271, "b": 3.542, "c": 9.449, "beta": 127.24}, "sites": [["Ag", "4i", 0.1172, 0, 0.7261], ["V", "4i", 0.1461, 0, 0.15], ["V", "4i", 0.3663, 0, 0.5776], ["O", "2a", 0, 0, 0], ["O", "4i", 0.1652, 0, 0.4092], ["O", "4i", 0.1782, 0, 0.0172], ["O", "4i", 0.3187, 0, 0.3584], ["O", "4i", 0.3465, 0, 0.7819], ["O", "4i", 0.5005, 0, 0.3119]], "relaxed_in": "r²SCAN", "starting_structure": "a measured one from the Crystallography Open Database"}, "ground_state": {"method": "r²SCAN", "program": "dft", "energy_above_hull_meV_per_atom": 4, "band_gap_eV": 0.82, "magnetic_order": "none"}, "notes_on_the_results": {"notes": ["In r²SCAN the valence-band top is at a point near k = (1.01, 0.28, −0.47), where G₀W₀'s band is too near its own top to tell which is higher.", "In r²SCAN the conduction-band bottom is at the zone-boundary point k = (0, 0, 0.5), where G₀W₀'s band is too near its own bottom to tell which is lower.", "On 24 k-points, with the screening and the empty bands cut off at 100 eV, G₀W₀'s gap is an unconverged 2.00 eV between the final edge states. Extrapolating the mesh, from 16 and 24 points, changes that by −0.03 eV. The DFT code's own correction for the incomplete basis, taken from two further runs on that finer mesh, one without it and one with it and with the program's own choice of bands and screening cutoff, changes it by −0.09 eV. An edge lies between the mesh's points, where the correction is interpolated. The numerical error is about ±0.25 eV, mostly from the basis. The basis's share of that error isn't measured for this crystal, but is taken as 40% of the correction, and at least 0.25 eV.", "G₀W₀ more than doubles r²SCAN's gap, so it depends more than usual on that start. In our tests on 14 such crystals (with an extrapolated basis), a start from HSE06 gave 0.1 to 1.3 eV more, with a median of 0.45.", "The compact d levels of Ag and V converge very slowly with the basis in GW, so where they form a band edge, the gap rests on the DFT code's correction for that basis, and may be off by a few tenths of an eV. Its accuracy isn't established for V, where the error may be larger.", "As is usual, this G₀W₀ takes only the self-energy's diagonal, and linearises the quasiparticle equation. The weights Z are from the runs without the basis correction.", "The DFT code gives the quasiparticle levels and their correction for the basis, and our own scripts extrapolate them in k-points and interpolate them onto a denser mesh of k-points."]}, "run_times": {"this_property": ["G₀W₀@r²SCAN quasiparticle energies with their ground state (17 atoms, 16 k-points, 540 bands, 100 eV screening cutoff): 27 s on 4 vCPUs (AMD EPYC).", "G₀W₀@r²SCAN quasiparticle energies with their ground state (17 atoms, 24 k-points, 540 bands, 100 eV screening cutoff): 14 s on 16 vCPUs (AMD EPYC).", "r²SCAN single point with band energies (17 atoms, 120 k-points, bands at 7 k-points): 19 s on 4 vCPUs (Intel Xeon 6975P-C).", "G₀W₀@r²SCAN quasiparticle energies without the basis correction, with their ground state (17 atoms, 24 k-points, 540 bands, 100 eV screening cutoff): 2.0 min on 4 vCPUs (Intel Xeon).", "G₀W₀@r²SCAN quasiparticle energies with the basis correction, with their ground state (17 atoms, 24 k-points, 362 bands, 101 eV screening cutoff): 98 s on 4 vCPUs (Intel Xeon).", "r²SCAN+SOC single point with band energies (17 atoms, 81 k-points, with a search for the band edges over many further k-points): 18 s on 16 vCPUs (AMD EPYC).", "r²SCAN single point with band energies (17 atoms, 120 k-points, bands at 2 k-points): 15 s on 4 vCPUs (AMD EPYC).", "Together these used 27 vCPU-minutes."]}}